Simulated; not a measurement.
{"formula": "SrMg4Si2", "space_group": "P4_2/mnm", "property": "orbital make-up of the electronic states", "method": {"name": "r²SCAN, with Löwdin's projections of the states", "program": "our DFT code", "known_error": "In our tests on 61 crystals, our DFT code and VASP agreed within 0.05 eV on a centre and 1 point on a share nine times in ten, but another choice of orbitals often changes a share by 10 to 60% of itself, and typically moves a centre by 0.1 eV, or by 0.3 for an early metal's d and 0.7 for a metal's p."}, "notes": ["Our DFT code projects the states on free atoms' orbitals, made orthogonal by Löwdin's method, and our own script averages over energy, so counts and shares are approximate.", "A shell's centre is the mean energy of the middle 80% of its filled states, over all its element's atoms, and its marks are the means around their 10% and 90% points. Its count includes its share of the bonds, so a formally empty shell has one too.", "Energies are from the Fermi level, and states are counted down to −17 eV. A shell may have gaps between its marks, so its centre is a mean and needn't be a level. Weight in a distant band can pull a mark far out, and the centre too.", "Densities of states are of both spins, and are converged to about 5%, except beside narrow peaks and in dips. Those at the Fermi level are averaged over about 0.1 eV, so beside a steep edge they take in its tail.", "The empty d shell of Sr is projected on for the shares, and not for the counts.", "The d shell of Sr is wide enough to take in part of the neighbours' states, so its weight at the Fermi level can be too high."], "caution": "Some of these results are doubtful; see the notes after them.", "structure": {"cell": {"a": 8.545, "c": 4.325}, "sites": [["Sr", "2a", 0, 0, 0], ["Mg", "8i", 0.1652, 0.5881, 0], ["Si", "4f", 0.2861, 0.2861, 0]], "relaxed_in": "r²SCAN", "starting_structure": "a calculated one from the Alexandria database"}, "values": {"filled_shells": {"Si 3p": {"electrons_per_atom": 4.3, "centre_eV": -2.36, "lower_mark_eV": -4.4, "upper_mark_eV": -0.9}}, "states_at_the_fermi_level_per_eV_per_atom": 0.33, "mean_states_per_eV_per_atom_in_ranges_from_the_fermi_level": {"−1.5 to 0 eV": 0.36, "−0.3 to 0 eV": 0.29, "0 to 0.3 eV": 0.28, "0 to 1.5 eV": 0.34}, "shares_at_the_fermi_level_percent": {"Sr 4d": 24, "Si 3p": 23, "the rest": 53}, "states_at_the_fermi_level_per_eV_per_atom_of_its_element": {"Sr 4d": 0.56, "Si 3p": 0.26}}, "ground_state": {"method": "r²SCAN", "program": "our DFT code", "energy_above_hull_meV_per_atom": 33, "magnetic_order": "none"}, "notes_on_the_results": {"notes": ["Within 1.5 eV of the Fermi level the density of states, per eV and atom and averaged over about 0.1 eV, is highest (0.67) at the lower end of that range. Within 1.5 eV of the Fermi level it is lowest (0.19) at +0.50 eV.", "The rest of the states lies in shells that aren't named, such as most elements' outer s, or in no orbital, as between the atoms. At the Fermi level it is so large that the named shells are a poor description. Most metals' empty p shells aren't projected on, so their neighbours' counts and shares take in part of that weight."]}, "run_times": {"this_property": ["Our DFT code, r²SCAN single point with density of states, 2 runs (14 atoms, 128 k-points, 960-point k-mesh for the density of states): 20 to 21 s each on 16 vCPUs (AMD EPYC).", "Of these, the runs added for the analysis of the shells (methods run: r²SCAN) used 5.6 vCPU-minutes.", "Of these, the runs added for the analysis of the Fermi level (methods run: r²SCAN) used 5.3 vCPU-minutes.", "A calculation may also rest on runs that weren't added for it."]}}